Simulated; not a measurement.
{"formula": "Rb2Cu(CO3)2", "space_group": "C2/m", "property": "orbital make-up of the electronic states", "method": {"name": "r²SCAN+U (U = 3 eV on Cu), with Löwdin's projections of the states", "program": "our DFT code", "known_error": "In our tests on eleven compounds of Cr to Ni, VASP's U, which acts on other orbitals than our DFT code's, gave the d states 1 to 9 points more of the valence edge, in one made the lowest empty state another band's, and moved the d states' centre up by up to 0.4 eV and the anion's p down by up to 0.6 in the five where those were compared, while another choice of orbitals often changes a share by 10 to 60% of itself."}, "notes": ["Our DFT code projects the states on free atoms' orbitals, made orthogonal by Löwdin's method, and our own script averages over energy, so counts and shares are approximate.", "A shell's centre is the mean energy of the middle 80% of its filled states, over all its element's atoms, and its marks are the means around their 10% and 90% points. Its count includes its share of the bonds, so a formally empty shell has one too.", "What a shell has below the lowest energy that is counted, as in the 2s bands of N, O and F, is left out, so its count can be short.", "Energies are from the valence-band top, and states are counted down to −12 eV, or −17 for Rb 4p. A shell may have gaps between its marks, so its centre is a mean and needn't be a level. Weight in a distant band can pull a mark far out, and the centre too.", "The U lowers the filled states of the shell that it acts on and raises the empty ones, so these figures depend on its size.", "The shares of the highest filled and the lowest empty state are means over any states that are degenerate with them. Those within 0.3 eV can differ, since a flatter band nearby can outweigh that state.", "The rest of the states lies in shells that aren't named, such as most elements' outer s, or in no orbital, as between the atoms. Most metals' empty p shells aren't projected on, so their neighbours' counts and shares take in part of that weight.", "These states are calculated without spin–orbit coupling, which would split Rb 4p.", "The remaining notes are on the crystal's structure and ground state.", "In our tests on ten oxides and oxychlorides of divalent Cu, the gap in r²SCAN with a U missed measured ones by 0.4 eV on average, and was from 1.0 too narrow to 0.4 too wide.", "r²SCAN+U can choose the wrong magnetic order, or give one to a crystal that really has none."], "caution": "The crystal's structure or ground state is in some doubt; see the notes after the results.", "structure": {"cell": {"a": 11.786, "b": 4.919, "c": 6.527, "beta": 117}, "sites": [["Rb", "4i", 0.1893, 0, 0.6894], ["Cu", "2a", 0, 0, 0], ["C", "4i", 0.4943, 0, 0.2097], ["O", "4i", 0.3783, 0, 0.1583], ["O", "8j", 0.0594, 0.2747, 0.2407]], "relaxed_in": "r²SCAN+U (U = 3 eV on Cu)", "starting_structure": "a calculated one from the Alexandria database"}, "values": {"filled_shells": {"Rb 4p": {"electrons_per_atom": 6.0, "centre_eV": -9.0, "lower_mark_eV": -9.3, "upper_mark_eV": -8.4}, "Cu 3d": {"electrons_per_atom": 9.3, "centre_eV": -3.59, "lower_mark_eV": -5.5, "upper_mark_eV": -1.9}, "C 2p": {"electrons_per_atom": 1.4, "centre_eV": -6.02, "lower_mark_eV": -7.3, "upper_mark_eV": -4.5}, "O 2p": {"electrons_per_atom": 4.8, "centre_eV": -3.21, "lower_mark_eV": -7.5, "upper_mark_eV": -0.5}}, "shares_within_0.3_eV_of_the_valence_band_top_percent": {"O 2p": 93, "Cu 3d": 5, "the rest": 2}, "shares_within_0.3_eV_of_the_conduction_band_bottom_percent": {"Cu 3d": 61, "O 2p": 33, "C 2p": 2, "the rest": 5}, "shares_of_the_highest_filled_state_percent": {"O 2p": 91, "Cu 3d": 8, "the rest": 1}, "shares_of_the_lowest_empty_state_percent": {"Cu 3d": 63, "O 2p": 30, "C 2p": 3, "the rest": 5}}, "ground_state": {"method": "r²SCAN+U", "program": "our DFT code", "energy_above_hull_meV_per_atom": 12, "magnetic_order": "antiferromagnetic"}, "notes_on_the_results": {"notes": ["The highest energy at which Rb 4p holds most of the states is −8.69 eV, with no empty range between that and the next filled states.", "The remaining notes are on the crystal's structure and ground state.", "The crystal lies 12 meV per atom above another structure of this formula, one built by analogy with a form of K₂CuC₂O₆, in space group Fdd2.", "The electrons with a U may settle in several states, and this is the lowest that a search found in this cell."]}, "run_times": {"this_property": ["Our DFT code, r²SCAN+U single point with density of states (22 atoms, 75 k-points, 700-point k-mesh for the density of states, spin-polarised): 3.5 min on 16 vCPUs (AMD EPYC)."]}}